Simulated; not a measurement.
{"formula": "K5CoO2Se", "space_group": "P4/mmm", "property": "refractive index and optical absorption", "method": {"name": "r²SCAN+rVV10 by independent particles, moved to HSE06's gap, without excitons, local fields, phonons or spin–orbit coupling", "program": "dft", "known_error": "We have no test on magnets, and in our tests on 54 other crystals with direct gaps over 1.2 eV, it missed the refractive index measured below the gap by 3% on average."}, "notes": ["The onsets share the error of HSE06's gap. In our tests on 44 magnetic insulators of 3d metals, HSE06 missed the measured gap, mostly an edge of absorption, by 0.7 eV on average, and was usually too wide.", "The remaining notes are on the crystal's structure and ground state.", "Without a U, the gap in r²SCAN+rVV10 of a compound with moments on an open d shell can be several times too narrow.", "r²SCAN+rVV10 can choose the wrong magnetic order, or give one to a crystal that really has none."], "caution": "Some of these results are doubtful; see the notes after them.", "structure": {"cell": {"a": 5.258, "c": 8.688}, "sites": [["K", "1a", 0, 0, 0], ["K", "4i", 0, 0.5, 0.2625], ["Co", "1b", 0, 0, 0.5], ["O", "2g", 0, 0, 0.3003], ["Se", "1c", 0.5, 0.5, 0]], "relaxed_in": "r²SCAN+rVV10", "starting_structure": "a calculated one, made by putting other elements into a structure from the Materials Project or the Crystallography Open Database and relaxing it with the learned potential PET-OMat"}, "values": {"refractive_index_at_long_wavelengths": 1.8, "electronic_permittivity": 3.24, "refractive_index_at_589_nm": 1.94, "refractive_index_at_589_nm_by_polarisation": {"across c": 2.01, "along c": 1.8}, "birefringence_at_long_wavelengths": 0.079, "birefringence_at_589_nm": 0.216, "abbe_number": null, "onset_of_direct_absorption_at_1_per_μm_eV": 2.31, "onset_above_band_gap_eV": 0.0, "onset_of_direct_absorption_at_10_per_μm_eV": 2.72, "direct_absorption_at_589_nm_per_μm": 0, "efficiency_of_an_ideal_solar_cell_0.5_μm_thick_by_direct_absorption_percent": 14.1}, "ground_state": {"method": "r²SCAN+rVV10", "program": "dft", "energy_above_hull_meV_per_atom": 0, "magnetic_order": "antiferromagnetic"}, "notes_on_the_results": {"notes": ["Every transition is moved up by 1.52 eV, which makes the least direct gap 2.31 eV, as in HSE06. That is also its band gap.", "The transition across r²SCAN+rVV10's least direct gap is weak: its Kane energy 2|p|²/m is 0.08 eV, as a mean over polarisations (0.12 across c and 0.00 along c). No transition at that point up to 3.0 eV higher has a mean Kane energy of 1 eV.", "Some polarisation reaches 1 per μm at 2.31 eV, but from 3.17 to 3.68 eV none does, and only at 3.82 eV do they all. By axis, it is first reached at 2.31 eV across c and 3.82 eV along c. In between, the strongest absorption falls back to 0.02 per μm, at 3.62 eV.", "Up to 9 eV, the mean ε₂, smoothed by 0.1 eV, has peaks of 1.2 at 2.6 eV, 2.3 at 4.2 eV, 4.6 at 6.5 eV and 3.7 at 7.1 eV.", "The mean index rises by 0.0813 from 656 to 486 nm, for an Abbe number of 11.6, which doesn't count, since the crystal absorbs at or near those wavelengths.", "Sunlight (AM1.5G) offers 8.8 mA/cm² above the band gap of 2.31 eV, of which a film 500 nm thick on a mirror, with no reflection at its front, absorbs 7.7. With only the radiative loss of a perfect absorber with that gap, a film's efficiency would be 14.1%. That is as uncertain as the absorption near the edge.", "The shift exceeds the gap that it corrects, so the strength of the absorption near the edge is uncertain. Where that absorption is strong, the index is uncertain too, even at long wavelengths. In a magnet one shift for all transitions is crude, and those within an ion's own shell, which colour many such crystals, are missing.", "A weaker band lies below the main absorption, and the onset at 1 per μm may be either's."]}, "run_times": {"this_property": ["HSE06 single point with band energies (18 atoms, 16 k-points, bands at 2 k-points, spin-polarised): 38 s on 16 vCPUs (AMD EPYC).", "r²SCAN+rVV10 single point with independent-particle optics (18 atoms, 75 k-points, 187 bands, k·p interpolation between the k-points, spin-polarised): 1.7 min on 4 vCPUs (Intel Xeon 6975P-C).", "r²SCAN+rVV10 single point with independent-particle optics (18 atoms, 75 k-points, 1 k-point for the optics, 38 empty bands, spin-polarised): 28 s on 16 vCPUs (AMD EPYC).", "Together these used 24 vCPU-minutes."]}}